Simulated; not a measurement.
{"formula": "Sr3Mg2Zn2", "space_group": "Pbcm", "property": "Bader charges", "method": {"name": "r²SCAN, with Bader's analysis of the density", "program": "our DFT code", "known_error": "In our tests on over 100 crystals, our DFT code's and VASP's mean charges of an element differed by 0.01 e in the median, and by about 0.3 e at most, in perchlorates, where our DFT code's match a calculation with all the electrons."}, "notes": ["Sites are numbered by element in the order of the structure's list, and are given only where an element's atoms differ by 0.05 e or more.", "A Bader charge is not an oxidation state: in a salt it's usually smaller, and in an alloy it also counts how the atoms share the space.", "Our own script averages the atoms' charges, and gives any maximum of the density on a bond between two like atoms of a non-metal or metalloid to those atoms.", "Electrons between the atoms, as in an electride, count as an atom's unless the density has a maximum there."], "caution": "The crystal's structure or ground state is in some doubt; see the notes after the results.", "values": {"mean_charges_e": {"Sr": 1.2, "Mg": 0.51, "Zn": -2.3}, "charges_of_unlike_sites_e": {"Zn1": -2.51, "Zn2": -2.09}, "mean_basin_volumes_Å3": {"Sr": 24.9, "Mg": 22.3, "Zn": 50.5}}, "structure": {"cell": {"a": 6.88, "b": 8.117, "c": 15.778}, "sites": [["Sr", "4d", 0.1289, 0.2284, 0.25], ["Sr", "8e", 0.4069, 0.5834, 0.1104], ["Mg", "8e", 0.1005, 0.5644, 0.5782], ["Zn", "4c", 0.1967, 0.25, 0], ["Zn", "4d", 0.3205, 0.8734, 0.25]], "relaxed_in": "r²SCAN", "starting_structure": "a calculated one from the Alexandria database"}, "ground_state": {"method": "r²SCAN", "program": "our DFT code", "energy_above_hull_meV_per_atom": 45, "magnetic_order": "ferromagnetic", "kind_of_order_is_decided_in_this_method": false}, "notes_on_the_results": {"notes": ["The remaining notes are on the crystal's structure and ground state.", "The magnetic order is undecided, since a rougher run with opposed spins, which are slight within the atomic spheres, ended near or below parallel spins and wasn't followed up. DFT often gives a metal weak moments that the real one lacks, so this one's may not be real."]}, "run_times": {"this_property": ["Our DFT code, r²SCAN single point with Bader charges, 2 runs (28 atoms, 96 k-points, spin-polarised): 4.6 to 6.2 min each on 16 vCPUs (Intel Xeon)."]}}